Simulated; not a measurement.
{"material": "amorphous Sm₀.₆Ta₀.₄O₁.₉ on InP", "family": "amorphous insulators on silicon, germanium and other cubic channels", "design": {"channel": "InP", "host": "Sm", "guest": "Ta", "share": 0.4, "nitrogen": 0}, "what": "one periodic stack of amorphous Sm₀.₆Ta₀.₄O₁.₉ and InP(001), with two interfaces", "formula": "In48Sm28Ta18O99P40", "method": "A stack is periodic, with two abrupt interfaces on InP(001), and has no native oxide, interlayer, hydrogen or fixed charge. Both of the channel's faces end in In. The insulator has just enough extra anions to take the electrons of the faces' cut bonds. The insulator was melted and quenched between the faces by the learned potential PET-MAD, with every mass set to 25 u, under restraints that keep the channel whole, its back bonds free of anions, the anions apart and the film unpolarised. Then r²SCAN relaxed it for up to about eight steps at one k-point, with the channel's inner planes held, and lined up the two sides by the potentials at their atoms. The insulator's edges are medians over 6 cells of the glass alone, which PET-MAD quenched and r²SCAN relaxed. They are from PBE0 with 1/ε∞ of exact exchange, in one snapshot of PET-MAD's zero-point and 300 K vibrations. The channel's edges are HSE06's at r²SCAN's lattice, with the valence edge raised as spin–orbit coupling raises r²SCAN's. The code is our DFT code, but for the channel's lattice and spin–orbit shift and the glass's ε∞, which are VASP's.", "check_against_measurements": {"summary": "This method failed its check, against internal photoemission from one group on 12 channels and photoemission from seven groups on silicon. Between channels, a change in the insulator's conduction edge over the channel's valence edge was 0.68 eV off (root mean square), where 0.5 was allowed and predicting no change gives 0.70. A change of insulator was 0.69 eV off for electrons, against 0.64, and 0.87 for holes, against 0.92. Without silica, both were about twice as far off as predicting no change. Against internal photoemission, the conduction edges of insulators other than silica lay 0.5 eV too low on silicon, on average, and 0.5 eV too high on germanium. Barriers for holes were 0.7 eV too high on average, and Al₂O₃'s and HfO₂'s on silicon 0.9 to 2.3 eV too high. Nine of the alloy channels weren't compared, SiGe among them. The channel's gap, which the barrier for electrons subtracts, is unchecked, as are the density, the permittivity and the bonds.", "properties": {}}, "known_limit": "Where our DFT code holds a lanthanide's 4f shell in the core, it uses pslibrary's PAW files with an added f projector. That projector was set by agreement with VASP, so a repeat in VASP isn't wholly independent.", "caveats": ["The potential feels no long-range field, and it sets where the ions near the interface end up, and so the interface's dipole. Melting eight pairs again in r²SCAN moved their mean barriers by up to 0.7 eV, and the standard errors leave that out.", "A stack has a gap if r²SCAN gives it over 0.3 eV at its one k-point. The others are averaged in, and the mean is unsound if they are the majority.", "The learned potential treated Sm as Y. DFT has Sm with its 4f shell in the core, so the edges leave out any 4f levels.", "By our own rule, a cell is partly crystallised if its cations' strongest Bragg peak is over half a perfect crystal's. Glassy ones have 0.15 to 0.4 of it, and some lie between.", "The hybrid's gaps of these glasses can miss those of real films by about 2 eV either way. Silica's is 9.9 eV against a measured 8.9 (Afanas'ev and Stesmans, 2000)."], "this_stack": {"electron_barrier_ev": 2.379, "hole_barrier_ev": 2.125, "r2scan_gap_at_one_k_point_ev": 1.806}, "mean_of_all_stacks": {"electron_barrier_ev": 2.298, "hole_barrier_ev": 2.203, "percent_with_a_gap": 100.0}, "partly_crystallised": false, "strongest_bragg_peak_of_the_cations": 0.269, "mean_atom_of_the_channel_faces": {"bonds_to_insulator_anions": 2.562, "bonds_to_insulator_cations": 0.062, "bonds_along_the_face": 0.0, "share_with_under_four_bonds": 0.0}, "largest_force_left_ev_angstrom": 0.345, "quench_ps": 14.4, "structure_from_learned_potential": {"lattice_angstrom": [[11.81, 0.0, 0.0], [0.0, 11.81, 0.0], [0.0, 0.0, 31.252]], "sites_fractional": [["In", 0.9817, 0.0016, 0.4733], ["In", 0.2793, 0.2759, 0.4803], ["In", 0.0006, 0.4979, 0.4733], ["In", 0.2325, 0.7348, 0.4826], ["In", 0.4539, 0.9718, 0.4706], ["In", 0.7431, 0.2795, 0.4801], ["In", 0.5082, 0.496, 0.4664], ["In", 0.723, 0.738, 0.4697], ["P", 0.131, 0.3721, 0.4271], ["P", 0.3639, 0.1276, 0.4266], ["P", 0.1226, 0.8714, 0.4277], ["P", 0.364, 0.6206, 0.4283], ["P", 0.6296, 0.3714, 0.421], ["P", 0.8637, 0.1322, 0.4277], ["P", 0.6123, 0.8777, 0.4253], ["P", 0.8705, 0.6245, 0.4264], ["In", 0.001, 0.2471, 0.3796], ["In", 0.2429, 0.9963, 0.3783], ["In", 0.0, 0.7503, 0.3787], ["In", 0.2479, 0.498, 0.3779], ["In", 0.4958, 0.243, 0.3778], ["In", 0.7477, 0.9994, 0.3791], ["In", 0.4922, 0.7448, 0.379], ["In", 0.7529, 0.5023, 0.3761], ["P", 0.125, 0.125, 0.3307], ["P", 0.375, 0.375, 0.3307], ["P", 0.125, 0.625, 0.3307], ["P", 0.375, 0.875, 0.3307], ["P", 0.625, 0.125, 0.3307], ["P", 0.875, 0.375, 0.3307], ["P", 0.625, 0.625, 0.3307], ["P", 0.875, 0.875, 0.3307], ["In", 0.0, 0.0, 0.2834], ["In", 0.25, 0.25, 0.2834], ["In", 0.0, 0.5, 0.2834], ["In", 0.25, 0.75, 0.2834], ["In", 0.5, 0.0, 0.2834], ["In", 0.75, 0.25, 0.2834], ["In", 0.5, 0.5, 0.2834], ["In", 0.75, 0.75, 0.2834], ["P", 0.125, 0.375, 0.2362], ["P", 0.375, 0.125, 0.2362], ["P", 0.125, 0.875, 0.2362], ["P", 0.375, 0.625, 0.2362], ["P", 0.625, 0.375, 0.2362], ["P", 0.875, 0.125, 0.2362], ["P", 0.625, 0.875, 0.2362], ["P", 0.875, 0.625, 0.2362], ["In", 0.0, 0.25, 0.1889], ["In", 0.25, 0.0, 0.1889], ["In", 0.0, 0.75, 0.1889], ["In", 0.25, 0.5, 0.1889], ["In", 0.5, 0.25, 0.1889], ["In", 0.75, 0.0, 0.1889], ["In", 0.5, 0.75, 0.1889], ["In", 0.75, 0.5, 0.1889], ["P", 0.125, 0.125, 0.1417], ["P", 0.375, 0.375, 0.1417], ["P", 0.125, 0.625, 0.1417], ["P", 0.375, 0.875, 0.1417], ["P", 0.625, 0.125, 0.1417], ["P", 0.875, 0.375, 0.1417], ["P", 0.625, 0.625, 0.1417], ["P", 0.875, 0.875, 0.1417], ["In", 0.996, 0.005, 0.0929], ["In", 0.2493, 0.2524, 0.0945], ["In", 0.0029, 0.5018, 0.0931], ["In", 0.2512, 0.7456, 0.0943], ["In", 0.5004, 0.9996, 0.0957], ["In", 0.7558, 0.2484, 0.0948], ["In", 0.5051, 0.4963, 0.0938], ["In", 0.7578, 0.7453, 0.093], ["P", 0.1439, 0.3906, 0.0462], ["P", 0.3747, 0.125, 0.0479], ["P", 0.1242, 0.8753, 0.0467], ["P", 0.3735, 0.6177, 0.0474], ["P", 0.6491, 0.3849, 0.048], ["P", 0.8786, 0.1326, 0.0416], ["P", 0.633, 0.882, 0.0491], ["P", 0.8855, 0.6268, 0.0425], ["In", 0.014, 0.2721, 0.0021], ["In", 0.2741, 0.9694, 0.0029], ["In", 0.0154, 0.7555, 0.9925], ["In", 0.2536, 0.5228, 0.9873], ["In", 0.5188, 0.2512, 0.0109], ["In", 0.7193, 0.0284, 0.9969], ["In", 0.5113, 0.7436, 0.0076], ["In", 0.7888, 0.4834, 0.9874], ["Sm", 0.2592, 0.7042, 0.8978], ["O", 0.2548, 0.9048, 0.6019], ["O", 0.4564, 0.5926, 0.7719], ["O", 0.9316, 0.9658, 0.8666], ["O", 0.3775, 0.8351, 0.4989], ["Ta", 0.9605, 0.99, 0.9243], ["O", 0.9859, 0.2813, 0.592], ["O", 0.1089, 0.4039, 0.5267], ["O", 0.39, 0.5693, 0.939], ["O", 0.0577, 0.0212, 0.6141], ["O", 0.8483, 0.6134, 0.945], ["Sm", 0.8144, 0.1153, 0.8437], ["Sm", 0.6429, 0.2809, 0.6635], ["O", 0.1985, 0.4965, 0.7579], ["O", 0.3382, 0.6122, 0.7036], ["O", 0.2506, 0.1345, 0.6689], ["O", 0.048, 0.0917, 0.6985], ["O", 0.5127, 0.4254, 0.8809], ["Sm", 0.8933, 0.3904, 0.6479], ["O", 0.7575, 0.4696, 0.6047], ["Ta", 0.7268, 0.8156, 0.8025], ["O", 0.2881, 0.1977, 0.7417], ["O", 0.3364, 0.5911, 0.8541], ["O", 0.0195, 0.6336, 0.7132], ["O", 0.6786, 0.5096, 0.8092], ["O", 0.6042, 0.6243, 0.4989], ["O", 0.5997, 0.8407, 0.7487], ["Sm", 0.1633, 0.9535, 0.6682], ["O", 0.8453, 0.5813, 0.5313], ["O", 0.6563, 0.845, 0.6387], ["Sm", 0.4799, 0.7268, 0.546], ["Ta", 0.5962, 0.0772, 0.5508], ["O", 0.1721, 0.8511, 0.858], ["O", 0.0236, 0.5272, 0.6326], ["Ta", 0.139, 0.2211, 0.7081], ["O", 0.6635, 0.6908, 0.5757], ["O", 0.7454, 0.4053, 0.6977], ["O", 0.7705, 0.7178, 0.7559], ["O", 0.3457, 0.94, 0.7033], ["O", 0.6848, 0.4087, 0.9387], ["O", 0.606, 0.6108, 0.9788], ["Sm", 0.5071, 0.9608, 0.8182], ["O", 0.9837, 0.663, 0.7985], ["O", 0.4107, 0.4022, 0.7063], ["O", 0.9837, 0.303, 0.7067], ["Ta", 0.2585, 0.7448, 0.6079], ["Sm", 0.459, 0.571, 0.6502], ["O", 0.7945, 0.8285, 0.5202], ["Sm", 0.8949, 0.1014, 0.6037], ["O", 0.9386, 0.2484, 0.8294], ["O", 0.4712, 0.3573, 0.9596], ["O", 0.5115, 0.527, 0.5697], ["O", 0.1409, 0.2294, 0.9514], ["Sm", 0.5479, 0.2295, 0.9065], ["O", 0.8027, 0.7624, 0.8534], ["Sm", 0.5213, 0.5985, 0.8371], ["O", 0.5327, 0.0381, 0.8868], ["O", 0.9595, 0.1142, 0.5341], ["Sm", 0.246, 0.2055, 0.8142], ["O", 0.3414, 0.2271, 0.8918], ["O", 0.1658, 0.1858, 0.5216], ["Ta", 0.9389, 0.2819, 0.7685], ["O", 0.8745, 0.8166, 0.5987], ["Sm", 0.7441, 0.4328, 0.8679], ["O", 0.6009, 0.8546, 0.9443], ["Ta", 0.0214, 0.7588, 0.7513], ["O", 0.7105, 0.9741, 0.8122], ["O", 0.6509, 0.3958, 0.5281], ["Sm", 0.1703, 0.5463, 0.6859], ["O", 0.8015, 0.2229, 0.641], ["O", 0.4075, 0.8312, 0.8864], ["O", 0.7735, 0.9294, 0.7008], ["O", 0.1482, 0.6609, 0.9645], ["O", 0.1593, 0.3609, 0.8483], ["Sm", 0.4274, 0.7592, 0.7324], ["O", 0.9792, 0.8109, 0.9279], ["Ta", 0.2377, 0.9202, 0.8093], ["Sm", 0.9069, 0.0021, 0.7331], ["O", 0.1351, 0.1362, 0.8698], ["O", 0.0597, 0.9036, 0.5208], ["O", 0.3444, 0.0381, 0.9431], ["Ta", 0.0214, 0.2687, 0.5348], ["O", 0.5803, 0.9003, 0.5512], ["O", 0.099, 0.2521, 0.7696], ["Sm", 0.1401, 0.5387, 0.5724], ["O", 0.268, 0.5628, 0.6229], ["O", 0.4505, 0.0716, 0.5274], ["Ta", 0.2249, 0.1324, 0.9177], ["O", 0.3322, 0.036, 0.8339], ["Sm", 0.9919, 0.7859, 0.8536], ["O", 0.4837, 0.075, 0.763], ["Sm", 0.9599, 0.7522, 0.5375], ["Ta", 0.7081, 0.5387, 0.5557], ["Ta", 0.3581, 0.4729, 0.7566], ["O", 0.5729, 0.2163, 0.5816], ["O", 0.9381, 0.3881, 0.9617], ["O", 0.3921, 0.853, 0.9774], ["O", 0.5152, 0.3858, 0.6302], ["Ta", 0.7191, 0.8475, 0.584], ["O", 0.8371, 0.1595, 0.765], ["O", 0.085, 0.6329, 0.5042], ["Sm", 0.3149, 0.4219, 0.8824], ["O", 0.4225, 0.3695, 0.505], ["Sm", 0.7383, 0.7406, 0.9205], ["O", 0.3484, 0.3207, 0.581], ["O", 0.9235, 0.8705, 0.783], ["O", 0.9351, 0.4538, 0.8721], ["O", 0.1662, 0.7961, 0.7673], ["Sm", 0.0168, 0.5485, 0.927], ["O", 0.5903, 0.778, 0.8292], ["O", 0.4191, 0.7338, 0.6146], ["O", 0.1798, 0.7556, 0.6615], ["O", 0.0892, 0.7152, 0.5879], ["O", 0.9082, 0.4356, 0.7773], ["O", 0.6318, 0.6001, 0.8958], ["O", 0.3649, 0.3697, 0.8023], ["Sm", 0.9717, 0.7154, 0.6487], ["O", 0.2837, 0.6803, 0.5484], ["O", 0.5646, 0.6813, 0.6904], ["O", 0.7343, 0.0188, 0.5842], ["O", 0.1819, 0.451, 0.9317], ["Ta", 0.4934, 0.3652, 0.5651], ["O", 0.3755, 0.8497, 0.7909], ["O", 0.1567, 0.0285, 0.7806], ["O", 0.6754, 0.1296, 0.505], ["O", 0.185, 0.3498, 0.6753], ["Sm", 0.0692, 0.5069, 0.8177], ["Sm", 0.765, 0.5325, 0.7487], ["O", 0.6006, 0.1362, 0.9683], ["O", 0.9131, 0.1424, 0.9142], ["Sm", 0.1584, 0.0163, 0.559], ["Ta", 0.4692, 0.9275, 0.9248], ["O", 0.905, 0.3392, 0.5], ["Ta", 0.5427, 0.5023, 0.938], ["O", 0.0068, 0.861, 0.7003], ["O", 0.1162, 0.0067, 0.9442], ["Sm", 0.0201, 0.2929, 0.8923], ["O", 0.803, 0.6828, 0.6773], ["O", 0.8287, 0.9464, 0.9558], ["O", 0.096, 0.6315, 0.872], ["Ta", 0.6945, 0.7888, 0.6967], ["Sm", 0.3518, 0.2934, 0.6501], ["O", 0.6977, 0.2463, 0.8656], ["Ta", 0.393, 0.0883, 0.7165], ["O", 0.486, 0.1678, 0.6773]]}, "structure_after_r2scan": {"lattice_angstrom": [[11.81, 0.0, 0.0], [0.0, 11.81, 0.0], [0.0, 0.0, 31.252]], "sites_fractional": [["In", 0.0122, 0.0147, 0.4752], ["In", 0.253, 0.2785, 0.4829], ["In", 0.9724, 0.4946, 0.4714], ["In", 0.2188, 0.7266, 0.4826], ["In", 0.4368, 0.9667, 0.4707], ["In", 0.7385, 0.2599, 0.4778], ["In", 0.5018, 0.4808, 0.4656], ["In", 0.7113, 0.7299, 0.4672], ["P", 0.1186, 0.3767, 0.4271], ["P", 0.3541, 0.131, 0.4285], ["P", 0.1224, 0.8679, 0.4259], ["P", 0.3616, 0.6174, 0.43], ["P", 0.6282, 0.364, 0.4199], ["P", 0.8685, 0.1246, 0.4289], ["P", 0.6008, 0.8769, 0.4262], ["P", 0.8621, 0.6279, 0.423], ["In", 0.9971, 0.2453, 0.3798], ["In", 0.2436, 0.9961, 0.3782], ["In", 0.9986, 0.7503, 0.3774], ["In", 0.2444, 0.4961, 0.3786], ["In", 0.4909, 0.2382, 0.3782], ["In", 0.7455, 0.9974, 0.3805], ["In", 0.4882, 0.741, 0.379], ["In", 0.7476, 0.4973, 0.3754], ["P", 0.125, 0.125, 0.3307], ["P", 0.375, 0.375, 0.3307], ["P", 0.125, 0.625, 0.3307], ["P", 0.375, 0.875, 0.3307], ["P", 0.625, 0.125, 0.3307], ["P", 0.875, 0.375, 0.3307], ["P", 0.625, 0.625, 0.3307], ["P", 0.875, 0.875, 0.3307], ["In", 0.0, 0.0, 0.2834], ["In", 0.25, 0.25, 0.2834], ["In", 0.0, 0.5, 0.2834], ["In", 0.25, 0.75, 0.2834], ["In", 0.5, 0.0, 0.2834], ["In", 0.75, 0.25, 0.2834], ["In", 0.5, 0.5, 0.2834], ["In", 0.75, 0.75, 0.2834], ["P", 0.125, 0.375, 0.2362], ["P", 0.375, 0.125, 0.2362], ["P", 0.125, 0.875, 0.2362], ["P", 0.375, 0.625, 0.2362], ["P", 0.625, 0.375, 0.2362], ["P", 0.875, 0.125, 0.2362], ["P", 0.625, 0.875, 0.2362], ["P", 0.875, 0.625, 0.2362], ["In", 0.0, 0.25, 0.1889], ["In", 0.25, 0.0, 0.1889], ["In", 0.0, 0.75, 0.1889], ["In", 0.25, 0.5, 0.1889], ["In", 0.5, 0.25, 0.1889], ["In", 0.75, 0.0, 0.1889], ["In", 0.5, 0.75, 0.1889], ["In", 0.75, 0.5, 0.1889], ["P", 0.125, 0.125, 0.1417], ["P", 0.375, 0.375, 0.1417], ["P", 0.125, 0.625, 0.1417], ["P", 0.375, 0.875, 0.1417], ["P", 0.625, 0.125, 0.1417], ["P", 0.875, 0.375, 0.1417], ["P", 0.625, 0.625, 0.1417], ["P", 0.875, 0.875, 0.1417], ["In", 0.9945, 0.0066, 0.0942], ["In", 0.2501, 0.2497, 0.0931], ["In", 0.006, 0.4977, 0.0914], ["In", 0.2522, 0.7465, 0.0953], ["In", 0.497, 0.0031, 0.0954], ["In", 0.7509, 0.2514, 0.0959], ["In", 0.5044, 0.4984, 0.094], ["In", 0.7561, 0.7463, 0.0926], ["P", 0.1379, 0.3768, 0.0422], ["P", 0.3754, 0.1241, 0.0444], ["P", 0.139, 0.8897, 0.0489], ["P", 0.3691, 0.6151, 0.048], ["P", 0.6475, 0.3885, 0.0477], ["P", 0.8674, 0.1282, 0.0458], ["P", 0.6251, 0.8793, 0.0499], ["P", 0.8885, 0.63, 0.0403], ["In", 0.9947, 0.2571, 0.0002], ["In", 0.2793, 0.9721, 0.9944], ["In", 0.039, 0.7576, 0.0007], ["In", 0.257, 0.5095, 0.9876], ["In", 0.5147, 0.259, 0.0082], ["In", 0.7126, 0.026, 0.9986], ["In", 0.4967, 0.748, 0.0071], ["In", 0.79, 0.4789, 0.9886], ["Sm", 0.2767, 0.7206, 0.9043], ["O", 0.2615, 0.8766, 0.6051], ["O", 0.459, 0.5951, 0.7688], ["O", 0.942, 0.996, 0.8792], ["O", 0.3425, 0.8468, 0.5041], ["Ta", 0.98, 0.9932, 0.9359], ["O", 0.9711, 0.2676, 0.5919], ["O", 0.1305, 0.3515, 0.5296], ["O", 0.3909, 0.5728, 0.9414], ["O", 0.0779, 0.017, 0.6047], ["O", 0.8325, 0.5868, 0.9347], ["Sm", 0.8092, 0.1202, 0.8427], ["Sm", 0.6317, 0.2703, 0.6769], ["O", 0.2113, 0.4859, 0.7574], ["O", 0.3425, 0.5905, 0.6996], ["O", 0.2385, 0.1204, 0.6712], ["O", 0.0279, 0.0912, 0.6926], ["O", 0.5254, 0.4448, 0.8803], ["Sm", 0.8807, 0.3783, 0.6483], ["O", 0.7511, 0.4633, 0.6016], ["Ta", 0.7671, 0.819, 0.8075], ["O", 0.2859, 0.2262, 0.7334], ["O", 0.3356, 0.6009, 0.8555], ["O", 0.0018, 0.6297, 0.7236], ["O", 0.6991, 0.5431, 0.8102], ["O", 0.5997, 0.6104, 0.4966], ["O", 0.5856, 0.8675, 0.7285], ["Sm", 0.1563, 0.9441, 0.6648], ["O", 0.8405, 0.5633, 0.5253], ["O", 0.6376, 0.8348, 0.6311], ["Sm", 0.468, 0.7134, 0.5437], ["Ta", 0.5827, 0.0617, 0.5461], ["O", 0.1918, 0.8692, 0.8619], ["O", 0.0107, 0.5213, 0.635], ["Ta", 0.1263, 0.2166, 0.7071], ["O", 0.6622, 0.6782, 0.5724], ["O", 0.7437, 0.4109, 0.7007], ["O", 0.7933, 0.765, 0.7491], ["O", 0.34, 0.9286, 0.6999], ["O", 0.6765, 0.4129, 0.9412], ["O", 0.6093, 0.6261, 0.9801], ["Sm", 0.524, 0.9572, 0.8127], ["O", 0.9314, 0.6852, 0.8054], ["O", 0.4445, 0.3945, 0.7046], ["O", 0.9795, 0.3062, 0.7107], ["Ta", 0.2506, 0.7164, 0.609], ["Sm", 0.4796, 0.5506, 0.6481], ["O", 0.7854, 0.8145, 0.5183], ["Sm", 0.8916, 0.0735, 0.6088], ["O", 0.9462, 0.2454, 0.833], ["O", 0.4623, 0.3667, 0.9574], ["O", 0.5113, 0.511, 0.5682], ["O", 0.1925, 0.227, 0.9429], ["Sm", 0.5612, 0.244, 0.9061], ["O", 0.8095, 0.7976, 0.8656], ["Sm", 0.5243, 0.6183, 0.8357], ["O", 0.5668, 0.0393, 0.8807], ["O", 0.9263, 0.1029, 0.5337], ["Sm", 0.2712, 0.2145, 0.8083], ["O", 0.3648, 0.2263, 0.8808], ["O", 0.131, 0.1429, 0.5071], ["Ta", 0.9419, 0.2862, 0.7734], ["O", 0.8686, 0.8237, 0.5967], ["Sm", 0.764, 0.4631, 0.8714], ["O", 0.6134, 0.8833, 0.9507], ["Ta", 0.996, 0.7672, 0.7559], ["O", 0.7235, 0.9737, 0.8044], ["O", 0.6462, 0.381, 0.5247], ["Sm", 0.1584, 0.5374, 0.6883], ["O", 0.7899, 0.2028, 0.6493], ["O", 0.4514, 0.8279, 0.8799], ["O", 0.7863, 0.9333, 0.6795], ["O", 0.1629, 0.6609, 0.9693], ["O", 0.1735, 0.3691, 0.8434], ["Sm", 0.4251, 0.7574, 0.7234], ["O", 0.9928, 0.8121, 0.9359], ["Ta", 0.2541, 0.9182, 0.8083], ["Sm", 0.8803, 0.0125, 0.7293], ["O", 0.1489, 0.1381, 0.8635], ["O", 0.0777, 0.8908, 0.5189], ["O", 0.3786, 0.046, 0.9385], ["Ta", 0.0042, 0.2443, 0.5347], ["O", 0.5715, 0.8847, 0.5442], ["O", 0.0943, 0.2267, 0.7693], ["Sm", 0.1265, 0.5101, 0.5721], ["O", 0.2571, 0.543, 0.622], ["O", 0.4244, 0.0532, 0.5324], ["Ta", 0.2539, 0.1248, 0.9072], ["O", 0.3411, 0.0255, 0.8392], ["Sm", 0.0103, 0.8097, 0.8576], ["O", 0.4568, 0.0885, 0.7669], ["Sm", 0.962, 0.7495, 0.5349], ["Ta", 0.7021, 0.5254, 0.5515], ["Ta", 0.3733, 0.4705, 0.752], ["O", 0.5684, 0.2013, 0.5745], ["O", 0.9366, 0.3912, 0.9637], ["O", 0.3857, 0.843, 0.9655], ["O", 0.5212, 0.3607, 0.6272], ["Ta", 0.713, 0.8384, 0.5771], ["O", 0.8249, 0.1773, 0.7675], ["O", 0.0786, 0.6092, 0.5044], ["Sm", 0.326, 0.4258, 0.8839], ["O", 0.4122, 0.3606, 0.5043], ["Sm", 0.7527, 0.7532, 0.9329], ["O", 0.3468, 0.2991, 0.5799], ["O", 0.9285, 0.9017, 0.7895], ["O", 0.9603, 0.462, 0.8717], ["O", 0.1357, 0.7936, 0.7823], ["Sm", 0.0208, 0.5631, 0.9301], ["O", 0.6161, 0.7813, 0.8137], ["O", 0.4133, 0.7097, 0.6141], ["O", 0.1694, 0.7338, 0.6634], ["O", 0.0827, 0.7001, 0.5881], ["O", 0.921, 0.4411, 0.781], ["O", 0.6272, 0.6256, 0.8988], ["O", 0.3887, 0.3764, 0.8], ["Sm", 0.9614, 0.7111, 0.6492], ["O", 0.2734, 0.6644, 0.5477], ["O", 0.5736, 0.6714, 0.6896], ["O", 0.7202, 0.0088, 0.5786], ["O", 0.1772, 0.449, 0.9305], ["Ta", 0.4903, 0.347, 0.5632], ["O", 0.3784, 0.8355, 0.7902], ["O", 0.2202, 0.0267, 0.7653], ["O", 0.6437, 0.1129, 0.4962], ["O", 0.1697, 0.3402, 0.6714], ["Sm", 0.0832, 0.5258, 0.8183], ["Sm", 0.7868, 0.5566, 0.746], ["O", 0.6094, 0.1458, 0.9684], ["O", 0.9633, 0.152, 0.9434], ["Sm", 0.2119, 0.9913, 0.5522], ["Ta", 0.4918, 0.9363, 0.919], ["O", 0.9026, 0.332, 0.5005], ["Ta", 0.5482, 0.5186, 0.9379], ["O", 0.0008, 0.8592, 0.7048], ["O", 0.1488, 0.9996, 0.944], ["Sm", 0.0488, 0.2996, 0.8945], ["O", 0.7932, 0.6763, 0.6774], ["O", 0.8419, 0.9485, 0.9633], ["O", 0.1043, 0.6513, 0.8739], ["Ta", 0.6871, 0.8004, 0.6881], ["Sm", 0.347, 0.2828, 0.6516], ["O", 0.7169, 0.2666, 0.8672], ["Ta", 0.3676, 0.0788, 0.7183], ["O", 0.4697, 0.148, 0.6797]]}, "definitions": "The barrier for holes is the channel's valence edge less the insulator's, and that for electrons is the insulator's conduction edge less the channel's. By our own rule, the glass's valence edge passes over one filled level for every 20 anions, which in oxides usually puts it 0.2 to 0.7 eV under the highest, and with nitrogen can put it further. Its conduction edge passes over up to as many empty levels that are spread over fewer than ten atoms.", "run_times": ["r²SCAN and HSE06 on the channel's crystal in our DFT code (8 atoms): 28 s on 16 vCPUs (AMD EPYC).", "melt, quench and vibrations of the glass with PET-MAD, 6 runs (93 atoms): 1,386 to 1,501 s each on 4 vCPUs (AMD EPYC).", "r²SCAN relaxation of the glass in our DFT code, 6 runs (93 atoms): 155 to 933 s each on 16 vCPUs (AMD EPYC, Intel Xeon).", "levels of the glass in our DFT code, once with HSE06 and twice with dielectric-dependent PBE0, 6 runs (93 atoms): 198 to 243 s each on 16 vCPUs (AMD EPYC).", "melt and quench of the insulator on the channel with PET-MAD, 10 runs (233 atoms): 555 to 1,414 s each on 16 vCPUs (AMD EPYC, Intel Xeon).", "r²SCAN relaxation of the stack in our DFT code, 10 runs (233 atoms): 257 to 367 s each on 16 vCPUs (AMD EPYC)."]}